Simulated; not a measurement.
{"formula": "Li2GeO3", "space_group": "Cmc2_1", "property": "a first look at the phonon spectrum and its stability", "method": {"name": "harmonic phonons in a learned potential, starting from the crystal as relaxed in r²SCAN", "program": "the learned potential PET-OMat", "settings": {"potential": "PET-OMat"}, "run_in": "PET-OMat", "by_quantity": ["standard entropy: PET-OMat, harmonic, on a structure that the potential relaxed and DFT didn't, at 298 K", "heat capacity: PET-OMat, harmonic, at constant volume, on a structure that the potential relaxed and DFT didn't, at 298 K", "highest phonon at Γ without LO–TO splitting: PET-OMat, harmonic, on a structure that the potential relaxed and DFT didn't"], "in_general": "The potential, and not DFT, relaxes the crystal. Force constants come from moving each atom in a supercell. A potential has no electric fields or spins, so the LO–TO splitting is missing. In PET-MAD, 14 of 217 non-magnetic crystals known at room temperature have imaginary modes, and nine in ten of the stable ones' entropies lie within 8% of measured ones (CRC Handbook; Robie and Hemingway, 1995). The potential gives the forces, and no DFT is run. Our own scripts relax the crystal, and find the force constants and frequencies at the calculated wavevectors. phonopy interpolates, and the scripts sum over its modes."}, "notes": ["Dispersion: every mode's frequency in cm⁻¹ along three lines from Γ, in the reciprocal axes of the conventional cell, up to the wave that doubles the primitive cell. A point with * is interpolated."], "structure": {"cell": {"a": 9.583, "b": 5.449, "c": 4.852}, "sites": [["Li", "8b", 0.1755, 0.158, 0], ["Ge", "4a", 0, 0.3209, 0.4912], ["O", "4a", 0, 0.3654, 0.862], ["O", "8b", 0.1532, 0.1814, 0.3973]], "relaxed_in": "r²SCAN", "starting_structure": "a measured one from the Crystallography Open Database"}, "values": {"has_no_imaginary_phonon_by_a_learned_potential": true, "lowest_optical_phonon_at_Γ_(negative_if_imaginary)_by_a_learned_potential_in_cm⁻¹": 151, "highest_phonon_at_Γ_without_the_LO_shift_by_a_learned_potential_in_cm⁻¹": 760, "lowest_phonon_among_the_waves_that_double_the_cell_(negative_if_imaginary)_by_a_learned_potential_in_cm⁻¹": 94, "most_imaginary_phonon_(negative_or_0_if_there_is_none)_by_a_learned_potential_in_cm⁻¹": 0, "top_of_the_phonon_spectrum_by_a_learned_potential_in_cm⁻¹": 823, "mean_phonon_frequency_by_a_learned_potential_in_cm⁻¹": 396, "ratio_of_the_lowest_phonon_gap's_upper_edge_to_its_lower_(1_if_there_is_no_gap)_by_a_learned_potential": 1.09, "zero-point_energy_by_a_learned_potential_in_meV_per_atom": 73.7, "vibrational_entropy_at_298_K_by_a_learned_potential_in_J/(K·mol_of_atoms)": 16.4, "harmonic_heat_capacity_at_298_K_by_a_learned_potential_in_J/(K·mol_of_atoms)": 18.2}, "notes_on_the_results": {"notes": ["Harmonic phonons in the learned potential PET-OMat, which learned PBE, from moving each atom in a supercell at least 11 Å across. The potential itself relaxed the crystal, to 10.99 Å³ per atom, and every value here is for that structure, which DFT didn't relax. The potential has no electric fields, so a polar insulator's LO–TO splitting is missing, and the top of its spectrum may be too low.", "Stability: no mode is imaginary at the wavevectors that were calculated, and the interpolation finds none between them, though it can miss a weak instability to a uniform strain.", "At Γ the optical modes are at 151, 165, 227, 240, 245, 254, 278, 285, 289, 308, 326, 345, 346, 350, 370, 376, 383, 413, 429, 436, 458, 467, 472, 473, 474, 479, 526, 625, 664, 743, 759, 759 and 760 cm⁻¹. The whole spectrum's top is 823 cm⁻¹.", "On the zone's boundary, where a wave doubles the cell, the lowest mode at each point is 94 cm⁻¹ at q = (1, 0, 0), 95 cm⁻¹ at q = (1/2, 1/2, 0), 105 cm⁻¹ at q = (0, 0, 1/2), 123 cm⁻¹ at q = (1, 0, 1/2) and 125 cm⁻¹ at q = (1/2, 1/2, 1/2). The softest has 68% of its kinetic energy on Ge and 28% on O, and moves the atoms mostly along b. Here q is in the reciprocal axes of the conventional cell.", "Branches, with each element's share of their kinetic energy: 30 from 0 to 575 cm⁻¹ (43% O, 39% Li, 17% Ge); 2 from 625 to 712 cm⁻¹ (85% O, 11% Ge); 4 from 742 to 823 cm⁻¹ (85% O, 14% Ge). The widest gap between them spans 50 cm⁻¹. The lowest gap runs from 575 to 625 cm⁻¹, and the frequency of its upper edge is 1.09 times that of its lower edge.", "The mean frequency is 396 cm⁻¹. By element it is 397 for Li, 278 for Ge and 435 for O. At 298 K the root-mean-square displacement along one axis, averaged over all directions, is 0.112 Å for Li, 0.073 Å for Ge and 0.091 Å for O.", "The zero-point energy is 73.7 meV per atom, and the vibrational free energy, with it, is 52 meV per atom at 298 K, −24 at 600 K and −179 at 1000 K. At 298 K the entropy is 16.4 and the heat capacity at constant volume 18.2 J/(K·mol of atoms), which is 73% of 3R. These leave out anharmonicity, thermal expansion and any part of the electrons or spins.", "Along (ζ, 0, 0), ζ = 0: 0 (×3), 151, 165, 227, 240, 245, 254, 278, 285, 289, 308, 326, 345, 346, 350, 370, 376, 383, 413, 429, 436, 458, 467, 472, 473, 474, 479, 526, 625, 664, 743, 759, 759, 760; ζ = 1/2*: 38, 59, 94, 140, 179, 204, 217, 227, 251, 266, 296, 305, 307, 325, 339, 350, 359, 367, 369, 393, 416, 431, 440, 461, 462, 465, 469, 478, 522, 532, 626, 666, 742, 758, 770, 796; ζ = 1: 94, 96, 126, 127, 180, 191, 201, 217, 233, 269, 296, 302, 314, 324, 347, 353, 358, 361, 377, 398, 423, 433, 439, 451, 460, 461, 468, 479, 536, 554, 626, 668, 743, 756, 791, 823.", "Along (0, ζ, 0), ζ = 0: as above; ζ = 1/2*: 100, 101, 120, 123, 177, 193, 193, 202, 258, 271, 298, 302, 309, 326, 336, 342, 343, 356, 367, 403, 421, 429, 440, 454, 468, 472, 477, 500, 517, 568, 628, 710, 743, 755, 780, 796; ζ = 1: 94, 96, 126, 127, 180, 191, 201, 217, 233, 269, 296, 302, 314, 324, 347, 353, 358, 361, 377, 398, 423, 433, 439, 451, 460, 461, 468, 479, 536, 554, 626, 668, 743, 756, 791, 823.", "Along (0, 0, ζ), ζ = 0: as above; ζ = 1/4: 57, 62, 101, 140, 157, 185, 193, 211, 238, 280, 284, 295, 310, 327, 348, 361, 368, 375, 375, 385, 431, 435, 457, 468, 473, 482, 484, 486, 528, 530, 671, 684, 746, 759, 759, 763; ζ = 1/2: 105 (×2), 111 (×2), 148 (×2), 170 (×2), 266 (×2), 276 (×2), 330 (×2), 342 (×2), 367 (×2), 389 (×2), 434 (×2), 469 (×2), 489 (×2), 493 (×2), 536 (×2), 689 (×2), 756 (×2), 759 (×2)."]}, "run_times": {"this_calculation": ["The learned potential PET-OMat, relaxation, and finite-displacement phonons in a supercell (192 atoms, 72 displacements): 41 s on 4 vCPUs (AMD EPYC).", "phonopy, phonon spectrum and thermal properties from given force constants (12 atoms): 4 s on 4 vCPUs (AMD EPYC).", "phonopy, phonon dispersion from given force constants (12 atoms): 2 s on 4 vCPUs (AMD EPYC).", "Together these used 3.1 vCPU-minutes."]}}